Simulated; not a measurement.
{"formula": "CaRh5P2", "space_group": "Immm", "property": "electric field gradients and quadrupole couplings", "method": {"name": "r²SCAN", "program": "dft", "known_error": "In our tests on 74 crystals, 83 quadrupole couplings of various elements lay typically 10% from the measured ones, and within 25% four times in five, though small ones can be far off."}, "notes": ["The gradients are for atoms at rest. Vzz is the tensor's principal value of largest size. A coupling is the size of eQVzz/h, for the isotope's tabulated quadrupole moment Q (Stone, IAEA, INDC(NDS)-0833, 2021). A site's number counts its element's sites in the structure's order."], "caution": "Some of these results are doubtful; see the notes after them.", "values": {"sites": {"Ca": {"Vzz_1e21_V_per_m2": 1.77, "asymmetry": 0.42, "Vzz_axis": "along c", "isotope": "43Ca", "quadrupole_coupling_size_MHz": 1.75, "highest_NQR_line_MHz": 0.368}, "Rh1": {"Vzz_1e21_V_per_m2": -5.61, "asymmetry": 0.92}, "Rh2": {"Vzz_1e21_V_per_m2": -3.29, "asymmetry": 0.89}, "P": {"Vzz_1e21_V_per_m2": 4.91, "asymmetry": 0.15}}}, "structure": {"cell": {"a": 3.868, "b": 6.691, "c": 9.463}, "sites": [["Ca", "2a", 0, 0, 0], ["Rh", "2d", 0.5, 0, 0.5], ["Rh", "8l", 0, 0.2008, 0.3481], ["P", "4j", 0.5, 0, 0.2611]], "relaxed_in": "r²SCAN", "starting_structure": "a calculated one from the Alexandria database"}, "ground_state": {"method": "r²SCAN", "program": "dft", "energy_above_hull_meV_per_atom": 7, "magnetic_order": "none"}, "notes_on_the_results": {"notes": ["At Rh1, Rh2 and P, a coarser mesh of k-points may change the gradient by up to a quarter, or by 0.04 × 10²¹ V/m² where it is small.", "Where the asymmetry is near 1, Vzz's sign and axis say little."]}, "run_times": {"this_property": ["r²SCAN single point with electric field gradients, 2 runs (8 atoms): 11 s (1,728 k-points) and 24 s (3,456 k-points) on 16 vCPUs (AMD EPYC)."]}}